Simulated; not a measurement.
{"formula": "SiC", "crystal": "4H-SiC", "space_group": "P6_3mc", "property": "how much a point defect lowers the lattice thermal conductivity", "of": {"defect": "Al between the atoms", "charge": 3, "unpaired_electrons": 0, "masses_amu": {"Al": 27.0}, "1e20_per_cm3_as_percent_of_the_atoms": 0.1}, "series": ["Defects between the atoms in 4H-SiC, at a charge of +3, as scatterers of heat", "Al between the atoms in 4H-SiC, at each charge, as a scatterer of heat", "Al between the atoms in different crystals, at a charge of +3, as a scatterer of heat"], "method": {"programs": "VASP 6.6.1 for the forces, phono3py 4.13 for three-phonon scattering and the Boltzmann equation, FourPhonon 1.3 for four-phonon scattering, and our own scripts for the sum over the three lowest branches, isotope scattering (by Tamura's formula), relaxations, force constants and T-matrix", "steps": ["The defect's spin and starting structure were taken from a separate search of ours in VASP, among several structures. By that search's energies in r²SCAN, set against HSE06's band edges, this is its stable charge for Fermi levels from 0 to 2.21 eV above the valence-band top, in a gap of 3.14 eV.", "It was relaxed in r²SCAN in supercells of 72 and 256 sites, and from r²SCAN's structure in HSE06 and in PBEsol in 72, each at that method's own lattice constants, in a uniform background charge. Since one k-point can distort a defect in the small supercell, r²SCAN relaxed it there with 3 symmetric ones, and the force that one alone then leaves was taken out of the other two methods' relaxations. Its distances and stretching constants are given for the large supercell in r²SCAN, and for the small one in the other two.", "In each of those, force constants were calculated for the guest and its first neighbours, and for any far-moved or spin-bearing atoms and their neighbours, by moves of ±0.02 Å, with symmetry used for equivalent atoms. HSE06 and PBEsol take the change from the small supercell to the large one from r²SCAN. Further out, to about 8 Å, the change in the force constants comes from the defect's strain and the pure crystal's third-order constants.", "Each phonon's rate of scattering is the T-matrix's, which holds to all orders for one defect in an endless crystal (after Mingo and others, 2010). It's averaged over the defect's orientations, multiplied by the concentration, and added to the phonon's other rates. A rate that is given for a frequency is a weighted mean over the phonons within about 12% of it, each scaled to it as the fourth power (or within about 20% and as the square, for the pure crystal's). So near a sharp resonance it can be far from the rate at that very frequency. Mass and bonds interfere, so their separate parts don't add up to the whole. A resonance here is a frequency at which one scattering channel's phase shift rises through an odd multiple of π/2, where that channel scatters as strongly as it can. It may be sharp or very broad, and is counted only if the shift goes on by at least 0.1π before it falls back. The shifts are found with the crystal's spectrum smoothed over about 0.2% of its highest frequency, so a resonance that needs a sharper feature of that spectrum, such as a flat band's edge, isn't counted. In 200 tests on coarser grids of frequencies and wavevectors, 96% gave the same result within 3%. In the others the lowest resonance moved by up to 60%, or was found on only one grid.", "The pure crystal was relaxed in each method, at 0 K and with no thermal expansion. HSE06's was relaxed in r²SCAN with the hybrid's change in the forces and stress added, as found in a supercell of 72 atoms.", "Its harmonic force constants come from moving each atom by ±0.02 Å, in r²SCAN in a supercell of 256 atoms. HSE06's and PBEsol's are those, plus the method's own difference from r²SCAN in 72 atoms. Each supercell has one k-point, away from Γ, and a cutoff of 420 eV. The dipoles' long-range part has VASP's Born charges in PBEsol, and the electronic permittivity in r²SCAN from our DFT code. It's multiplied by 1.02 in HSE06 and 0.92 in PBEsol, as fitted to their distant force constants.", "Its third- and fourth-order constants were fitted to the forces in small, randomly shaken supercells, in r²SCAN and in PBEsol. HSE06 has no fit of its own. It takes r²SCAN's, with the third order multiplied by 1.03, the ratio of the two methods' cubic forces in one shaken supercell.", "The conductivity is the lattice's alone, with three-phonon, four-phonon and natural isotope scattering, and is a mean over directions unless one is named. Relaxation times were summed over a mesh of 3,703 wavevectors, except in the three lowest branches, which our own script summed over 6,000 distinct ones that crowd towards Γ. There the three- and four-phonon rates are interpolated, with the three-phonon ones near Γ calculated on meshes two and four times as fine. For longer waves than were calculated, both are taken to fall as the square of the frequency. What the full solution of the Boltzmann equation adds to the relaxation times' result was taken from a mesh of 1,125 wavevectors, and the tunnelling between branches was added."], "known_error": "This method missed our pass mark against measurements at 300 K. For 11 impurities that give few free carriers, r²SCAN's added thermal resistivity is typically off by a factor of 1.6, either way, where the mark was 1.5. The worst three are off by 2.5 to 3, and the conductivity itself typically by 22%. Of 21 pairs of their samples that differ clearly, 15 are in the right order. A twelfth impurity gave no result. No interstitial is in that check. It's much worse for dopants that give free carriers. For five in Si, 3C-SiC and GaN, the measured added resistivity is typically four times r²SCAN's, and can be far more, probably because the carriers' own scattering is left out. So these values aren't those of a crystal with that many free carriers. The change in the force constants is cut off beyond the nearest atoms, in every method alike. Against r²SCAN's own forces for a frozen sound wave, on ten dopants, that put the bonds' part of the scattering off by about 10% in the middle of the acoustic band, and by a typical factor of 1.5 (2.7 at worst) at the lowest frequencies tested, either way. Against published calculations of 12 defects, r²SCAN's added resistivity is within 40% for nine. For three shallow dopants it's about two to four times smaller than theirs, which we haven't explained."}, "results": {"r²SCAN": {"mean_conductivity_at_300_K_without_free_carriers_W_per_m_K": {"pure": 412, "1e17 per cm³": 411, "1e18 per cm³": 406, "1e19 per cm³": 367, "1e20 per cm³": 248, "1e21 per cm³": 115}, "defects_per_cm3_that_lower_it_by": {"a tenth": 9e+18, "half": 2e+20}, "with_1e20_defects_per_cm3": {"fall_at_300_K_percent": 40, "added_thermal_resistivity_at_300_K_m_K_per_kW": 1.6, "conductivity_at_300_K_with_part_of_the_scattering_W_per_m_K": {"the change of the bonds alone, as if the guest had no mass": 278}, "other_conductivities_W_per_m_K": {"across c, at 300 K": {"pure": 438, "with_defects": 255}, "along c, at 300 K": {"pure": 360, "with_defects": 235}, "at 200 K": {"pure": 898, "with_defects": 471}, "at 400 K": {"pure": 260, "with_defects": 169}, "at 600 K": {"pure": 150, "with_defects": 108}, "with boundaries that limit free paths to 20 nm, at 300 K": {"pure": 32.1, "with_defects": 23.0}, "with boundaries that limit free paths to 100 nm, at 300 K": {"pure": 93.8, "with_defects": 51.6}, "with boundaries that limit free paths to 1000 nm, at 300 K": {"pure": 233, "with_defects": 119}}, "below_which_half_of_the_heat_is_carried_by_relaxation_times_at_300_K": {"frequency_THz": {"pure": 5.1}, "free_path_nm": {"pure": 700}}, "mean_scattering_rates_of_phonons_at_300_K_per_ns": {"2 THz": {"by_the_defects": 0.12, "by_their_bonds_alone": 0.052, "in_the_pure_crystal": 1.9}, "3 THz": {"by_the_defects": 0.63, "by_their_bonds_alone": 0.29, "in_the_pure_crystal": 6.6}, "4 THz": {"by_the_defects": 2.2, "by_their_bonds_alone": 1.0, "in_the_pure_crystal": 6.6}, "6 THz": {"by_the_defects": 18, "by_their_bonds_alone": 7.7, "in_the_pure_crystal": 22}, "8 THz": {"by_the_defects": 130, "by_their_bonds_alone": 84, "in_the_pure_crystal": 30}, "12 THz": {"by_the_defects": 200, "by_their_bonds_alone": 200, "in_the_pure_crystal": 100}}}, "lowest_resonance": {"frequency_THz": 8.8}, "the_guest's_neighbours": [{"to": "4 C", "distance_Å": 1.89, "stretching_constant_eV_per_Å2": 12.7}, {"to": "6 Si", "distance_Å": 2.38, "stretching_constant_eV_per_Å2": 9.3}], "principal_stiffnesses_against_moving_that_atom_alone_eV_per_Å2": {"Al": [31.2, 31.2, 31.4]}}, "HSE06": {"mean_conductivity_at_300_K_without_free_carriers_W_per_m_K": {"pure": 454, "1e17 per cm³": 453, "1e18 per cm³": 447, "1e19 per cm³": 402, "1e20 per cm³": 265, "1e21 per cm³": 120}, "defects_per_cm3_that_lower_it_by": {"a tenth": 8.3e+18, "half": 1.7e+20}, "with_1e20_defects_per_cm3": {"fall_at_300_K_percent": 42, "added_thermal_resistivity_at_300_K_m_K_per_kW": 1.6, "conductivity_at_300_K_with_part_of_the_scattering_W_per_m_K": {"the change of the bonds alone, as if the guest had no mass": 301}, "other_conductivities_W_per_m_K": {"across c, at 300 K": {"pure": 482, "with_defects": 272}, "along c, at 300 K": {"pure": 396, "with_defects": 251}, "at 200 K": {"pure": 973, "with_defects": 492}, "at 400 K": {"pure": 287, "with_defects": 183}, "at 600 K": {"pure": 165, "with_defects": 117}, "with boundaries that limit free paths to 20 nm, at 300 K": {"pure": 33.0, "with_defects": 23.6}, "with boundaries that limit free paths to 100 nm, at 300 K": {"pure": 98.2, "with_defects": 53.0}, "with boundaries that limit free paths to 1000 nm, at 300 K": {"pure": 251, "with_defects": 124}}, "below_which_half_of_the_heat_is_carried_by_relaxation_times_at_300_K": {"frequency_THz": {"pure": 5.1}, "free_path_nm": {"pure": 820}}, "mean_scattering_rates_of_phonons_at_300_K_per_ns": {"2 THz": {"by_the_defects": 0.12, "by_their_bonds_alone": 0.05, "in_the_pure_crystal": 1.8}, "3 THz": {"by_the_defects": 0.63, "by_their_bonds_alone": 0.28, "in_the_pure_crystal": 6.0}, "4 THz": {"by_the_defects": 2.3, "by_their_bonds_alone": 1.0, "in_the_pure_crystal": 5.9}, "6 THz": {"by_the_defects": 19, "by_their_bonds_alone": 7.8, "in_the_pure_crystal": 20}, "8 THz": {"by_the_defects": 140, "by_their_bonds_alone": 87, "in_the_pure_crystal": 30}, "12 THz": {"by_the_defects": 200, "by_their_bonds_alone": 200, "in_the_pure_crystal": 91}}}, "lowest_resonance": {"frequency_THz": 8.8}, "the_guest's_neighbours": [{"to": "4 C", "distance_Å": 1.88, "stretching_constant_eV_per_Å2": 12.8}, {"to": "6 Si", "distance_Å": 2.36, "stretching_constant_eV_per_Å2": 9.7}], "principal_stiffnesses_against_moving_that_atom_alone_eV_per_Å2": {"Al": [31.3, 31.3, 31.8]}}, "PBEsol": {"mean_conductivity_at_300_K_without_free_carriers_W_per_m_K": {"pure": 415, "1e17 per cm³": 414, "1e18 per cm³": 409, "1e19 per cm³": 369, "1e20 per cm³": 242, "1e21 per cm³": 109}, "defects_per_cm3_that_lower_it_by": {"a tenth": 8.7e+18, "half": 1.7e+20}, "with_1e20_defects_per_cm3": {"fall_at_300_K_percent": 42, "added_thermal_resistivity_at_300_K_m_K_per_kW": 1.7, "conductivity_at_300_K_with_part_of_the_scattering_W_per_m_K": {"the change of the bonds alone, as if the guest had no mass": 276}, "other_conductivities_W_per_m_K": {"across c, at 300 K": {"pure": 440, "with_defects": 248}, "along c, at 300 K": {"pure": 363, "with_defects": 231}, "at 200 K": {"pure": 888, "with_defects": 445}, "at 400 K": {"pure": 262, "with_defects": 168}, "at 600 K": {"pure": 151, "with_defects": 108}, "with boundaries that limit free paths to 20 nm, at 300 K": {"pure": 31.6, "with_defects": 22.5}, "with boundaries that limit free paths to 100 nm, at 300 K": {"pure": 92.0, "with_defects": 49.7}, "with boundaries that limit free paths to 1000 nm, at 300 K": {"pure": 230, "with_defects": 115}}, "below_which_half_of_the_heat_is_carried_by_relaxation_times_at_300_K": {"frequency_THz": {"pure": 4.9}, "free_path_nm": {"pure": 850}}, "mean_scattering_rates_of_phonons_at_300_K_per_ns": {"2 THz": {"by_the_defects": 0.14, "by_their_bonds_alone": 0.063, "in_the_pure_crystal": 2.2}, "3 THz": {"by_the_defects": 0.77, "by_their_bonds_alone": 0.34, "in_the_pure_crystal": 6.0}, "4 THz": {"by_the_defects": 2.8, "by_their_bonds_alone": 1.3, "in_the_pure_crystal": 5.8}, "6 THz": {"by_the_defects": 26, "by_their_bonds_alone": 10, "in_the_pure_crystal": 23}, "8 THz": {"by_the_defects": 160, "by_their_bonds_alone": 110, "in_the_pure_crystal": 35}, "12 THz": {"by_the_defects": 210, "by_their_bonds_alone": 200, "in_the_pure_crystal": 100}}}, "lowest_resonance": {"frequency_THz": 8.3}, "the_guest's_neighbours": [{"to": "4 C", "distance_Å": 1.89, "stretching_constant_eV_per_Å2": 12.3}, {"to": "6 Si", "distance_Å": 2.37, "stretching_constant_eV_per_Å2": 9.2}], "principal_stiffnesses_against_moving_that_atom_alone_eV_per_Å2": {"Al": [29.9, 29.9, 30.3]}}}, "agreement": "At 300 K, 1e20 of these defects per cm³ lower the mean conductivity by 40% in r²SCAN, 42% in HSE06 and 42% in PBEsol. So the methods agree closely on the added resistivity, whose largest value is 1.09 times the smallest. The lowest resonance is at 8.8 THz in r²SCAN, 8.8 THz in HSE06 and 8.3 THz in PBEsol.", "structure": {"host": {"cell_in_Å": {"r²SCAN": {"a": 3.076, "c": 10.071}, "HSE06": {"a": 3.069, "c": 10.048}, "PBEsol": {"a": 3.079, "c": 10.08}}, "sites_in_r²SCAN": [["Si", "2a", 0.0, 0.0, 0.0], ["Si", "2b", 0.3333, 0.6667, 0.25], ["C", "2a", 0.0, 0.0, 0.1874], ["C", "2b", 0.3333, 0.6667, 0.4381]], "starting_structure": "a calculated one from the Alexandria database"}, "the_guest's_place_in_r²SCAN_as_fractions_of_the_cell": [0.666, 0.333, 0.124], "nearby_atoms_in_r²SCAN_in_Å_from_the_guest_with_x_along_a_and_y_in_the_plane_of_a_and_b": [["Al", 0.0, 0.0, 0.0], ["C", -1.54, -0.89, 0.63], ["C", 0.0, 0.0, -1.89], ["C", 1.54, -0.89, 0.63], ["C", 0.0, 1.78, 0.63], ["Si", -1.67, -0.97, -1.39], ["Si", -1.67, 0.97, 1.39], ["Si", 0.0, -1.93, 1.39], ["Si", 1.67, -0.97, -1.39], ["Si", 1.67, 0.97, 1.39], ["Si", 0.0, 1.93, -1.39]]}, "notes": {"on all the methods": ["These values are for this defect alone, spread at random, with no clusters or precipitates. The higher concentrations may be far more than the crystal can dissolve.", "A charged defect comes with free carriers or with other defects that balance its charge, and their own scattering is left out, as is any heat that carriers conduct. For a shallow dopant, the free carriers can scatter more than the dopant does.", "The charge's pull on the ions is included only within the supercell. In 16 tests in r²SCAN, carrying it on to 11 Å by Coulomb's law typically raised the added resistivity by about 10% (from −4 to +21%), so it's probably a little low here, unless other charges screen that pull. The rates at the lowest frequencies typically rose by half, and at most nearly threefold, while some others fell. In 56 more tests it moved the lowest resonance by over 10% in about a tenth, and at most by a factor of two.", "Spin–orbit coupling is left out.", "In r²SCAN, the added resistivity at 1e20 per cm³ changes by 2% without the finest mesh of wavevectors, by relaxation times.", "The pure crystal's own force constants and scattering rates were calculated once beforehand, in 392 core-hours, which the runs below leave out.", "VASP prints its BRMIX warning once in a charged cell's first, rough run, since that starts from neutral atoms' density. That one is harmless."]}, "run_times": ["r²SCAN relaxation in VASP, 2 runs (73 to 257 atoms): 381 to 1,300 s each on 32 vCPUs (AMD EPYC).", "r²SCAN relaxation in VASP (73 atoms): 49 s on 16 vCPUs (Intel Xeon).", "r²SCAN force constants in VASP (73 atoms): 947 s on 16 vCPUs (AMD EPYC).", "the change in the force constants, and the supercell's stability, 4 runs: 1 to 2 s each on 4 vCPUs (AMD EPYC, Intel Xeon).", "r²SCAN force constants in VASP, 5 runs (257 atoms): 1,230 to 2,752 s each on 32 vCPUs (AMD EPYC, Intel Xeon).", "the T-matrix, and the Boltzmann equation in phono3py, 3 runs: 243 to 323 s each on 16 vCPUs (AMD EPYC).", "the scattering's phase shifts, for any resonances, 3 runs: 74 to 82 s each on 16 vCPUs (AMD EPYC).", "HSE06 relaxation in VASP (73 atoms): 274 s on 16 vCPUs (AMD EPYC).", "HSE06 force constants in VASP (73 atoms): 1,849 s on 16 vCPUs (AMD EPYC).", "PBEsol relaxation in VASP (73 atoms): 87 s on 16 vCPUs (AMD EPYC).", "PBEsol force constants in VASP (73 atoms): 505 s on 16 vCPUs (AMD EPYC)."]}